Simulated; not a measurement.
{"formula": "Al2CTe", "space_group": "I-42d", "property": "Pockels effect", "method": {"name": "r²SCAN perturbation theory for χ⁽²⁾, the Raman tensors, the Born charges and the vibrations at Γ, in a clamped cell at 0 K and at low optical frequency", "program": "The DFT code, with our own scripts for combining those by Veithen, Gonze and Ghosez's formula", "known_error": "In our tests on three crystals whose gaps in r²SCAN are under 1.5 eV, CdSe's r was 0.9 times the measured one, GaAs's 1.4 times, and CuCl's had the wrong sign."}, "notes": ["r is in Voigt's notation, with x, y and z along a, b and c. Symmetry gives the entries that aren't listed, and all change sign in the inverted crystal.", "Each largest value is over all polarisations of the light and directions of the field. The field's sense, which isn't given, is the one that makes r positive, and its parts' signs follow that.", "A field E changes the refractive index n by −n³rE/2.", "The values leave out spin–orbit coupling.", "The remaining notes are on the crystal's structure and ground state.", "With spin–orbit coupling a gap in r²SCAN is usually too narrow, so it needn't be nearer the real one than the gap without."], "caution": "The crystal's structure or ground state is in some doubt; see the notes after the results.", "values": {"largest_r_pm_per_V": 0.82, "largest_n3r_pm_per_V": 19.9, "largest_n3r_over_the_permittivity_along_the_field_pm_per_V": 1.68, "of_the_largest_r": {"light_polarised": "at θ = 53° from z and φ = 45° from x", "field": "at θ = 58° from z and φ = 45° from x", "electrons_part_pm_per_V": 1.46, "ions_part_pm_per_V": -0.64, "clamped_permittivity_along_the_field": 12.9, "vibrations_that_give_most": [{"frequency_cm-1": 225, "part_pm_per_V": -0.32, "kinetic_energy": "80% on Al and 20% on Te"}, {"frequency_cm-1": 582, "part_pm_per_V": -0.25, "kinetic_energy": "94% on C"}, {"frequency_cm-1": 323, "part_pm_per_V": -0.1, "kinetic_energy": "94% on Al"}]}, "of_the_largest_n3r_over_the_permittivity": {"light_polarised": "at θ = 71° from z and φ = 45° from x", "field": "at θ = 24° from z and φ = 45° from x", "refractive_index": 2.923, "r_pm_per_V": 0.74, "electrons_part_pm_per_V": 1.29, "ions_part_pm_per_V": -0.55, "clamped_permittivity_along_the_field": 11.0, "vibrations_that_give_most": [{"frequency_cm-1": 323, "part_pm_per_V": -0.24, "kinetic_energy": "94% on Al"}, {"frequency_cm-1": 713, "part_pm_per_V": -0.22, "kinetic_energy": "75% on C and 25% on Al"}]}, "r_pm_per_V": {"r41": 0.73, "r63": 0.69}, "electrons_parts_pm_per_V": {"r41": 1.3, "r63": 1.18}, "ions_parts_pm_per_V": {"r41": -0.58, "r63": -0.5}, "refractive_indices_for_light_polarised": {"across c": 2.939, "along c": 2.8}}, "structure": {"cell": {"a": 5.453, "c": 10.042}, "sites": [["Al", "8d", 0.1352, 0.25, 0.125], ["C", "4a", 0, 0, 0], ["Te", "4b", 0, 0, 0.5]], "relaxed_in": "r²SCAN", "starting_structure": "a calculated one from the Alexandria database"}, "ground_state": {"method": "r²SCAN", "program": "dft", "energy_above_hull_meV_per_atom": 103, "magnetic_order": "none"}, "notes_on_the_results": {"notes": ["The electrons' response keeps r²SCAN's own gap, which is about 1.1 eV on its k-mesh, though a mesh can miss the band edges. The cell is clamped, as above its acoustic resonances, so the part that a piezoelectric strain adds is left out.", "The product n³r is largest for about the same light and field as r.", "The remaining notes are on the crystal's structure and ground state.", "Without spin–orbit coupling, a narrow gap in r²SCAN of a compound of Sb, Te, Hg or Tl can be too wide as well as too narrow."]}, "run_times": {"this_property": ["r²SCAN DFPT Raman tensors and χ⁽²⁾ with their ground state (8 atoms, 5×5×5 k-mesh, 9×9×9 k-mesh for the density and further k-points of its own for the field's response): 2.5 min on 16 vCPUs (AMD EPYC).", "r²SCAN DFPT Γ-point phonons, permittivity and Born charges with their ground state (8 atoms, 147 k-points, 8×8×8 k-mesh for the density and further k-points of its own for the field's response): 32 s on 16 vCPUs (AMD EPYC).", "Together these used 48 vCPU-minutes."]}}